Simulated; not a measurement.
{"step": "SiHF2* → SiF2* + H*", "face": "Ru(0001)", "about": "Part of a network of reactions for the thermal atomic layer deposition of Ru on itself. The slab was cut from the crystal at rev-vdW-DF2's lattice (a = 2.711, c = 4.276 Å), and is 6.4 Å thick, with its lowest 50% of atoms held. In rev-vdW-DF2's tests of this slab with Cl, CO and an adatom, a finer k-mesh than the energies' moved an energy of adsorption by up to 0.01 eV (0.5%), a wider cell (where the site was the same) by 0.01 eV (0.6%), and more held layers by 0.07 eV (3.3%), where the percentages are of those energies' mean size.", "method": "Plane-wave PAW DFT in our DFT code. rev-vdW-DF2 made the structures and vibrations, from starts that learned potentials proposed, and r²SCAN+rVV10, optB88-vdW and RPBE are single points on those structures. optB88-vdW is close kin to rev-vdW-DF2, so their agreement shows little, and RPBE has no dispersion, so it binds large fragments too weakly. A star marks what is adsorbed. Each fragment is alone in its cell on a clean face, where a film that grows is crowded and rough. Energies are electronic, with no zero-point energy unless they say so. The slab is Ru64, with its lowest 32 atoms held, in a cell of 1.02 nm² by 22.5 Å, with a dipole correction. Its k-mesh is 2×2 shifted for structures and 3×3 shifted for energies, which are extrapolated from a Gaussian smearing of 0.2 eV. Each energy had a search for lower electronic states. rev-vdW-DF2's also tested for a magnet, and the other methods have spin only where it found one. Wavenumbers are with the slab held still, so by the reduced mass the stretch of a bond to one of its atoms is too low, by up to about half where that atom is much the lighter. Reactants and products are each at their lowest found, and apart, from runs that aren't among those timed here. Atoms count as bonded within 1.22 times the sum of their covalent radii plus 0.1 Å, and hollows of different stacking aren't told apart.", "search": "The learned potential PET-MAD began 18 scans and 40 guesses with the bonds half made, and refined the lowest, which it also tried at 24 other places. Another learned potential climbed from 32 copies of the lowest tops. DFT tried 2 of the lowest paths, and a lower one may exist. Moves between sites and conformers are taken to be faster than the step. One calculator jumped between all these structures, which is the likely cause of any warning on its trajectory's energy.", "known_errors": ["Against 15 barriers of small molecules on Ru, Rh, Ir and NiAl, derived from measurements (three are those of functionals that match molecular beams, one of them RPBE), the mean absolute error was 0.41 eV (46% of the mean size) in rev-vdW-DF2, 0.50 (55%) in r²SCAN+rVV10, 0.35 (39%) in optB88-vdW and 0.16 (18%) in RPBE. On average rev-vdW-DF2 put the 7 from the gas 0.56 eV (77%) too low, the 5 splittings on the surface 0.29 eV (31%) too low and the 3 recombinations 0.28 eV (22%) too high. In rev-vdW-DF2, 29 differences between them of over 0.2 eV (0.87 on average) were 58% off, and 86% had the right sign. So rev-vdW-DF2 missed our pass mark (0.2 eV and 25%, with differences under 50% off and 85% right in sign). RPBE met it. Trends between faces are barely tested. No measured case had a halogen, a precursor or a large ligand, or was on Mo or a silicide.", "A random 162 steps were searched again on PET-MAD alone, about three times as hard and from another seed. In rev-vdW-DF2 its top was over 0.1 eV lower (about 14% of a typical barrier) in 24, and that much higher in 11. Only 10 of the lower ones were converged saddles that lead to the products, and those were at most 0.5 eV lower.", "As a test of the program alone, VASP made r²SCAN+rVV10 single points on the same structures for 1099 steps of smaller fragments without spin. Its barriers differed from our DFT code's by a mean 0.004 eV (0.6% of their mean size), and by at most 0.03."], "outcome": "The top is a saddle that was converged on DFT's forces, with a negative curvature along its mode. DFT relaxations from its two sides gave the structures before and after it. Those could stop at 0.05 eV/Å, so either may be a shelf and no true minimum.", "top_above_the_reactants_eV": {"rev-vdW-DF2": 0.01, "r²SCAN+rVV10": 0.03, "optB88-vdW": 0.02, "RPBE": 0.03, "range": "0.02 eV, of values near zero (0.02 eV without RPBE)"}, "reaction_energy_eV": {"rev-vdW-DF2": -0.07, "r²SCAN+rVV10": -0.03, "optB88-vdW": -0.06, "RPBE": -0.05, "range": "0.04 eV, of values near zero (0.04 eV without RPBE)", "signs": "too near zero to tell"}, "rates": {"about": "By transition-state theory, at kT/h over the highest in free energy of the top and the two sides, with no tunnelling, diffusion or count of equivalent paths. Where two fragments meet, a constant is per site, and is to be multiplied by both coverages. The adsorbate's atoms vibrate harmonically on a rigid slab, with imaginary modes and those under 50 cm⁻¹ raised to that, which understates the entropy of what is loosely bound.", "°C": [200, 300, 400], "forward": "In every method its free energy only falls, so it's at the theory's ceiling of kT/h, about 1e13 per s.", "backward": {"rev-vdW-DF2_zero_point_change_to_the_top_eV": -0.03, "rev-vdW-DF2_prefactor_over_the_top_at_300_°C_per_s": "9.9e+12", "log10_rate_constant_per_s": {"rev-vdW-DF2": [12.0, 12.2, 12.4], "r²SCAN+rVV10": [12.4, 12.6, 12.7], "optB88-vdW": [12.2, 12.4, 12.5], "RPBE": [12.3, 12.5, 12.6], "range": [0.4, 0.4, 0.3], "range_without_RPBE": [0.4, 0.4, 0.3]}}}, "in_rev-vdW-DF2": {"apart": {"SiHF2*": "Si to 3 Ru; H to 1 Ru", "SiF2*": "Si to 3 Ru", "H*": "H to 3 Ru"}, "along_the_path": {"before": {"eV_against_the_top_on_the_structures_mesh": -0.02, "parting_Si2–H3_Å": 1.88, "bonded": "Si to 3 Ru; H to 1 Ru"}, "top": {"eV_against_the_top_on_the_structures_mesh": 0.0, "parting_Si2–H3_Å": 2.24, "bonded": "Si to 3 Ru; H to 1 Ru"}, "after": {"eV_against_the_top_on_the_structures_mesh": -0.11, "parting_Si2–H3_Å": 2.98, "bonded": "Si to 3 Ru; H to 3 Ru"}}, "at_the_top": {"bonds_to_the_slab_Å": {"Si2–Ru(s)": [2.37, 2.37, 2.98], "H3–Ru(s)": [1.66]}, "own_bonds_Å": {"F1–Si2": 1.61, "Si2–F4": 1.62}, "bader_charge_e": 0.08, "bader_charges_e": {"F1": -0.86, "Si2": 1.96, "H3": -0.17, "F4": -0.86}, "work_function_eV": {"clean": 5.3, "with_it": 5.7}, "d_band_centre_of_the_bonded_atoms_when_clean_eV": -1.46, "largest_move_of_a_slab_atom_Å": 0.12, "wavenumbers_cm-1": "328i 35 99 117 149 203 260 282 374 796 836 1795", "structure_Å": "F1 0.00 0.00 3.11; Si2 -0.98 -0.57 1.97; H3 -1.92 1.43 1.57; F4 -2.18 -1.19 2.86; Ru(s) -2.94 -1.68 0.01; Ru(s) -0.18 -1.69 0.03; Ru(s) -1.57 0.75 0.09"}}, "run_times": ["a search for a fragment's poses with the learned potential PET-MAD (68 atoms): 400 s on 16 vCPUs (AMD EPYC).", "a search for a step's saddles with the learned potential PET-MAD (68 atoms): 683 s on 16 vCPUs (AMD EPYC).", "rev-vdW-DF2 search for a saddle and its ends in our DFT code, with the learned potential PET-MAD choosing the steps, 2 runs (68 atoms): 240 to 431 s each on 16 vCPUs (AMD EPYC).", "rev-vdW-DF2 relaxation of a slab in our DFT code (64 atoms): 29 s on 16 vCPUs (AMD EPYC).", "rev-vdW-DF2 single point on a slab in our DFT code, with a search for lower electronic states, 3 runs (64 to 68 atoms): 16 to 334 s each on 16 vCPUs (AMD EPYC, Intel Xeon).", "r²SCAN+rVV10 single point on a slab in our DFT code, with a search for lower electronic states, 2 runs (64 to 68 atoms): 130 to 176 s each on 16 vCPUs (AMD EPYC).", "optB88-vdW single point on a slab in our DFT code, with a search for lower electronic states, 2 runs (64 to 68 atoms): 32 to 93 s each on 16 vCPUs (AMD EPYC).", "RPBE single point on a slab in our DFT code, with a search for lower electronic states, 2 runs (64 to 68 atoms): 24 to 43 s each on 16 vCPUs (AMD EPYC).", "searches for saddles and their ends with a learned potential, and not DFT (68 atoms): 19 s on one shared H100.", "rev-vdW-DF2 force constants of an adsorbate by finite differences in our DFT code (68 atoms): 376 s on 16 vCPUs (AMD EPYC)."]}